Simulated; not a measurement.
{"formula": "Zr2FeIr9", "space_group": "P4/mmm", "property": "Mössbauer parameters", "of": {"nucleus": "193Ir"}, "method": {"name": "r²SCAN", "program": "dft", "known_error": "These runs use the DFT code's usual PAW data, as the ground state did."}, "notes": ["The hyperfine field rests on the calculated magnetic order, leaves out its orbital and dipolar parts, which can be as large, and isn't given as a value. It has hardly been tested at this nucleus, and may be several times off.", "Spin–orbit coupling is left out, which can move the gradients at and beside Ir. In our tests it moved some heavy elements' by next to nothing, and Bi's in Bi₂Se₃ by over half.", "The gradients are those of the magnetic state, whose order, uneven filling of the orbitals or slight distortion can give a site a gradient or an asymmetry that the structure's symmetry forbids.", "The remaining notes are on the crystal's structure and ground state.", "r²SCAN puts the magnetic metals Cr, Fe and Co too low in energy beside many of their compounds, so one that has been made can seem unstable, most of all where that element is among its competing phases.", "r²SCAN can give a metal moments that are too large, or that the real one lacks, and can choose the wrong order."], "caution": "Some of these results are doubtful; see the notes after them.", "values": {"sites": {"Ir1": {"isomer_shift_mm_per_s": 0.45, "quadrupole_splitting_mm_per_s": -0.2, "Vzz_1e21_V_per_m2": -1.32, "asymmetry": 0, "Vzz_axis": "along c", "contact_hyperfine_field_T": null}, "Ir2": {"isomer_shift_mm_per_s": 0.64, "quadrupole_splitting_mm_per_s": -0.68, "Vzz_1e21_V_per_m2": -4.21, "asymmetry": 0.56, "Vzz_axis": "at right angles to c", "contact_hyperfine_field_T": null}, "Ir3": {"isomer_shift_mm_per_s": 0.66, "quadrupole_splitting_mm_per_s": -1.21, "Vzz_1e21_V_per_m2": -7.83, "asymmetry": 0, "Vzz_axis": "along c", "contact_hyperfine_field_T": null}, "Ir4": {"isomer_shift_mm_per_s": 0.41, "quadrupole_splitting_mm_per_s": -0.81, "Vzz_1e21_V_per_m2": -5.26, "asymmetry": 0.03, "Vzz_axis": "at right angles to c", "contact_hyperfine_field_T": null}}, "mean_isomer_shift_mm_per_s": 0.52}, "structure": {"cell": {"a": 3.916, "c": 11.692}, "sites": [["Zr", "2g", 0, 0, 0.3299], ["Fe", "1a", 0, 0, 0], ["Ir", "1c", 0.5, 0.5, 0], ["Ir", "2e", 0, 0.5, 0.5], ["Ir", "2h", 0.5, 0.5, 0.3302], ["Ir", "4i", 0, 0.5, 0.1572]], "relaxed_in": "r²SCAN", "starting_structure": "a calculated one from the Alexandria database"}, "ground_state": {"method": "r²SCAN", "program": "dft", "energy_above_hull_meV_per_atom": 24, "magnetic_order": "ferromagnetic"}, "notes_on_the_results": {"notes": ["The parameters are for atoms at rest. Velocities are for the γ ray of 73 keV. The splitting has the sign of eQVzz, for the ground level's tabulated quadrupole moment Q of +751 mb (Stone, IAEA, INDC(NDS)-0833, 2021). A site's number counts its element's sites in the structure's order.", "At Ir1 the calculation gives a contact hyperfine field of −26.0 T, counted as positive along the crystal's net spin moment.", "At Ir2, a coarser mesh of k-points changes the quadrupole splitting by 0.03 mm/s.", "At Ir2 the calculation gives a contact hyperfine field of −7.3 T, counted as positive along the crystal's net spin moment.", "At Ir3 the calculation gives a contact hyperfine field of −11.3 T, counted as positive along the crystal's net spin moment.", "At Ir4 the calculation gives a contact hyperfine field of −21.9 T, counted as positive along the crystal's net spin moment.", "By Löwdin's projections in the DFT code, Ir2's d orbitals hold 7.93 electrons, and dxy + dx²−y² − (dxz + dyz)/2 − dz² is +0.09, with z along the axis of Vzz; Ir3's d orbitals hold 7.94 electrons, and dxy + dx²−y² − (dxz + dyz)/2 − dz² is +0.09, with z along the axis of Vzz; Ir4's d orbitals hold 7.95 electrons, and dxy + dx²−y² − (dxz + dyz)/2 − dz² is +0.09, with z along the axis of Vzz. These counts move charge from anions to cations, so they compare only between sites with like neighbours, and to about 0.03 electron. A positive imbalance makes Vzz more positive, but uneven p orbitals, which aren't counted, often outweigh it.", "The isomer shift is against Ir metal, from the density at the nucleus by a straight line that is fitted to the measured shifts of 7 sites. So few sites make the known error itself unsure, and five of them are complex ions, which we calculated in salts of our own choice."]}, "run_times": {"this_property": ["r²SCAN single point with electric field gradients (12 atoms, 1,024 k-points, spin-polarised): 3.3 min on 4 vCPUs (Intel Xeon).", "r²SCAN single point with electric field gradients on a coarser k-mesh as a check (12 atoms, 486 k-points, spin-polarised): 2.3 min on 4 vCPUs (Intel Xeon).", "r²SCAN single point (12 atoms, 648 k-points, spin-polarised): 31 s on 16 vCPUs (AMD EPYC).", "Together these used 31 vCPU-minutes."]}}